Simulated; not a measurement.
{"formula": "Rb2Sc2USe6", "space_group": "C2/m", "property": "electric field gradients and quadrupole couplings", "method": {"name": "r²SCAN+rVV10", "program": "dft", "known_error": "In our tests on 74 crystals, none a known magnet or with a U, 83 quadrupole couplings lay typically 10% from the measured ones, but small ones can be far off, and in four salts with nearly degenerate d orbitals Fe's Mössbauer splittings were mostly 1.6 to 3 times too large."}, "notes": ["The gradients are for atoms at rest. Vzz is the tensor's principal value of largest size. A coupling is the size of eQVzz/h, for the isotope's tabulated quadrupole moment Q (Stone, IAEA, INDC(NDS)-0833, 2021). A site's number counts its element's sites in the structure's order.", "Spin–orbit coupling is left out, which can move the gradients at and beside U. In our tests it moved some heavy elements' by next to nothing, and Bi's in Bi₂Se₃ by over half.", "The gradients are those of the magnetic state, whose order, uneven filling of the orbitals or slight distortion can give a site a gradient or an asymmetry that the structure's symmetry forbids. Where it makes a site's atoms differ, the largest is given. An NQR line leaves out the hyperfine field of that order, which would split it.", "The remaining notes are on the crystal's structure and ground state.", "A partly filled 5f shell has several states in r²SCAN, and a calculation can end in one that is up to 0.1 eV per atom above the lowest, with another gap and another ranking of the magnetic orders.", "The ground state's moments on uranium are the spins alone, without the orbital moments that spin–orbit coupling brings. The real moments on uranium, and their order, may be quite different, or they may vanish.", "r²SCAN puts the filled 5f levels of uranium too high and the empty ones too low, so the real gap may be much wider than r²SCAN's.", "r²SCAN+rVV10 can choose the wrong magnetic order, or give one to a crystal that really has none."], "caution": "The crystal's structure or ground state is in some doubt; see the notes after the results.", "structure": {"cell": {"a": 6.948, "b": 12.003, "c": 8.346, "beta": 105.7}, "sites": [["Rb", "4g", 0, 0.1652, 0], ["Sc", "4h", 0, 0.3342, 0.5], ["U", "2c", 0, 0, 0.5], ["Se", "4i", 0.2851, 0, 0.3105], ["Se", "8j", 0.2344, 0.1713, 0.6883]], "relaxed_in": "r²SCAN+rVV10", "starting_structure": "a calculated one from the Alexandria database"}, "values": {"sites": {"Rb": {"Vzz_1e21_V_per_m2": -5.46, "asymmetry": 0.06, "isotope": "87Rb", "quadrupole_coupling_size_MHz": 17.6, "highest_NQR_line_MHz": 8.82}, "Sc": {"Vzz_1e21_V_per_m2": 0.151, "asymmetry": 0.25, "Vzz_axis": "at 54° to its shortest bond (to Se)", "isotope": "45Sc", "quadrupole_coupling_size_MHz": 0.805, "highest_NQR_line_MHz": 0.171}, "U": {"Vzz_1e21_V_per_m2": null}, "Se1": {"Vzz_1e21_V_per_m2": -3.37, "asymmetry": 0.56}, "Se2": {"Vzz_1e21_V_per_m2": -3.5, "asymmetry": 0.54}}}, "ground_state": {"method": "r²SCAN+rVV10", "program": "dft", "energy_above_hull_meV_per_atom": 0, "magnetic_order": "antiferromagnetic", "kind_of_order_is_decided_in_this_method": false}, "notes_on_the_results": {"notes": ["In 10²¹ V/m², Vzz comes out as +9.29 (asymmetry 0.20) at U. That isn't given as a value, since the f shell may be partly filled, and this calculation can't be relied on for which of its orbitals are filled.", "The remaining notes are on the crystal's structure and ground state.", "The magnetic order is undecided, since the orders that were compared may have ended in different structures or states."]}, "run_times": {"this_property": ["r²SCAN+rVV10 single point with electric field gradients (22 atoms, 64 k-points, spin-polarised): 10 min on 16 vCPUs (AMD EPYC)."]}}